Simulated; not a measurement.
{"step": "CH3N(CH2)NH2* → CH3N(CH)NH2* + H*", "face": "W(110)", "about": "Part of a network of reactions for the thermal atomic layer deposition of W on itself. The slab was cut from the crystal at rev-vdW-DF2's lattice (a = 3.172 Å), and is 6.7 Å thick, with its lowest 50% of atoms held. In rev-vdW-DF2's tests of this slab with Cl, CO and an adatom, a finer k-mesh than the energies' moved an energy of adsorption by up to 0.04 eV (2.1%), a wider cell (where the site was the same) by 0.010 eV (0.5%), and more held layers by 0.02 eV (0.8%), where the percentages are of those energies' mean size.", "method": "Plane-wave PAW DFT in our DFT code. rev-vdW-DF2 made the structures and vibrations, from starts that learned potentials proposed, and r²SCAN+rVV10, optB88-vdW and RPBE are single points on those structures. optB88-vdW is close kin to rev-vdW-DF2, so their agreement shows little, and RPBE has no dispersion, so it binds large fragments too weakly. A star marks what is adsorbed. Each fragment is alone in its cell on a clean face, where a film that grows is crowded and rough. Energies are electronic, with no zero-point energy unless they say so. The slab is W64, with its lowest 32 atoms held, in a cell of 1.14 nm² by 25 Å, with a dipole correction. Its k-mesh is 3×3 for structures and 3×3 for energies, which are extrapolated from a Gaussian smearing of 0.2 eV. Each energy had a search for lower electronic states. rev-vdW-DF2's also tested for a magnet, and the other methods have spin only where it found one. Wavenumbers are with the slab held still, so by the reduced mass the stretch of a bond to one of its atoms is too low, by up to about half where that atom is much the lighter. Reactants and products are each at their lowest found, and apart, from runs that aren't among those timed here. Atoms count as bonded within 1.22 times the sum of their covalent radii plus 0.1 Å, and hollows of different stacking aren't told apart.", "search": "The learned potential PET-MAD began 18 scans and 40 guesses with the bonds half made, and refined the lowest, which it also tried at 24 other places. Another learned potential climbed from 32 copies of the lowest tops. DFT tried 2 of the lowest paths, and a lower one may exist. Moves between sites and conformers are taken to be faster than the step. One calculator jumped between all these structures, which is the likely cause of any warning on its trajectory's energy.", "known_errors": ["Against 15 barriers of small molecules on Ru, Rh, Ir and NiAl, derived from measurements (three are those of functionals that match molecular beams, one of them RPBE), the mean absolute error was 0.41 eV (46% of the mean size) in rev-vdW-DF2, 0.50 (55%) in r²SCAN+rVV10, 0.35 (39%) in optB88-vdW and 0.16 (18%) in RPBE. On average rev-vdW-DF2 put the 7 from the gas 0.56 eV (77%) too low, the 5 splittings on the surface 0.29 eV (31%) too low and the 3 recombinations 0.28 eV (22%) too high. In rev-vdW-DF2, 29 differences between them of over 0.2 eV (0.87 on average) were 58% off, and 86% had the right sign. So rev-vdW-DF2 missed our pass mark (0.2 eV and 25%, with differences under 50% off and 85% right in sign). RPBE met it. Trends between faces are barely tested. No measured case had a halogen, a precursor or a large ligand, or was on Mo or a silicide.", "A random 162 steps were searched again on PET-MAD alone, about three times as hard and from another seed. In rev-vdW-DF2 its top was over 0.1 eV lower (about 14% of a typical barrier) in 24, and that much higher in 11. Only 10 of the lower ones were converged saddles that lead to the products, and those were at most 0.5 eV lower.", "As a test of the program alone, VASP made r²SCAN+rVV10 single points on the same structures for 1099 steps of smaller fragments without spin. Its barriers differed from our DFT code's by a mean 0.004 eV (0.6% of their mean size), and by at most 0.03."], "outcome": "The top is a saddle that was converged on DFT's forces, with a negative curvature along its mode. DFT relaxations from its two sides gave the structures before and after it. Those could stop at 0.05 eV/Å, so either may be a shelf and no true minimum.", "top_above_the_reactants_eV": {"rev-vdW-DF2": 0.46, "r²SCAN+rVV10": 0.46, "optB88-vdW": 0.52, "RPBE": 0.49, "range": "0.06 eV, 12% of their mean size (0.06 eV without RPBE)"}, "reaction_energy_eV": {"rev-vdW-DF2": -0.71, "r²SCAN+rVV10": -0.83, "optB88-vdW": -0.66, "RPBE": -0.71, "range": "0.17 eV, 23% of their mean size (0.17 eV without RPBE)", "signs": "agree"}, "rates": {"about": "By transition-state theory, at kT/h over the highest in free energy of the top and the two sides, with no tunnelling, diffusion or count of equivalent paths. Where two fragments meet, a constant is per site, and is to be multiplied by both coverages. The adsorbate's atoms vibrate harmonically on a rigid slab, with imaginary modes and those under 50 cm⁻¹ raised to that, which understates the entropy of what is loosely bound.", "°C": [200, 300, 400], "forward": {"rev-vdW-DF2_zero_point_change_to_the_top_eV": -0.15, "rev-vdW-DF2_prefactor_over_the_top_at_300_°C_per_s": "1.2e+13", "log10_rate_constant_per_s": {"rev-vdW-DF2": [9.8, 10.4, 10.9], "r²SCAN+rVV10": [9.7, 10.3, 10.8], "optB88-vdW": [9.1, 9.9, 10.4], "RPBE": [9.4, 10.1, 10.6], "range": [0.7, 0.5, 0.5], "range_without_RPBE": [0.7, 0.5, 0.5]}}, "backward": {"rev-vdW-DF2_zero_point_change_to_the_top_eV": -0.03, "rev-vdW-DF2_prefactor_over_the_top_at_300_°C_per_s": "1.3e+13", "log10_rate_constant_per_s": {"rev-vdW-DF2": [0.9, 3.1, 4.6], "r²SCAN+rVV10": [-0.4, 2.0, 3.7], "optB88-vdW": [0.9, 3.0, 4.6], "RPBE": [0.6, 2.8, 4.4], "range": [1.3, 1.1, 0.9], "range_without_RPBE": [1.3, 1.1, 0.9]}}}, "in_rev-vdW-DF2": {"apart": {"CH3N(CH2)NH2*": "C to 2 W; H to 1 W; N to 1 W (×2)", "CH3N(CH)NH2*": "C to 3 W; N to 1 W (×2)", "H*": "H to 3 W"}, "along_the_path": {"before": {"eV_against_the_top_on_the_structures_mesh": -0.44, "parting_C1–H2_Å": 1.14, "bonded": "C to 2 W; N to 1 W (×2)"}, "top": {"eV_against_the_top_on_the_structures_mesh": 0.0, "parting_C1–H2_Å": 1.62, "bonded": "C to 3 W; H to 1 W; N to 1 W (×2)"}, "after": {"eV_against_the_top_on_the_structures_mesh": -1.09, "parting_C1–H2_Å": 2.86, "bonded": "C to 3 W; H to 2 W; N to 1 W (×2)"}}, "at_the_top": {"bonds_to_the_slab_Å": {"C1–W(s)": [2.24, 2.27, 2.43], "H2–W(s)": [1.81], "N4–W(s)": [2.2], "N9–W(s)": [2.26]}, "own_bonds_Å": {"C1–N4": 1.49, "N4–C5": 1.48, "N4–N9": 1.46}, "bader_charge_e": -0.73, "bader_charges_e": {"C1": -0.32, "N4": -0.72, "C5": 0.29, "N9": -0.74}, "work_function_eV": {"clean": 5.02, "with_it": 3.75}, "d_band_centre_of_the_bonded_atoms_when_clean_eV": 0.0, "largest_move_of_a_slab_atom_Å": 0.11, "wavenumbers_cm-1": "960i 131 143 182 231 268 294 341 459 504 513 530 600 742 812 846 1023 1047 1090 1169 1192 1249 1386 1420 1436 1522 1644 2858 2916 3013 3045 3245 3352", "structure_Å": "C1 0.00 0.00 1.63; H2 0.18 1.60 1.86; H3 0.72 -0.28 2.43; N4 -1.39 -0.26 2.12; C5 -1.47 -1.07 3.35; H6 -2.52 -1.37 3.51; H7 -1.10 -0.49 4.22; H8 -0.86 -1.97 3.21; N9 -2.17 0.97 2.22; H10 -1.70 1.65 2.85; H11 -3.09 0.71 2.59; W(s) -1.53 -1.07 0.08; W(s) 0.28 1.56 0.05; W(s) 1.20 -1.07 0.03; W(s) -2.54 1.58 0.07"}}, "run_times": ["a search for a fragment's poses with the learned potential PET-MAD (75 atoms): 328 s on 16 vCPUs (AMD EPYC).", "a search for a step's saddles with the learned potential PET-MAD (75 atoms): 808 s on 16 vCPUs (Intel Xeon).", "rev-vdW-DF2 search for a saddle and its ends in our DFT code, with the learned potential PET-MAD choosing the steps (75 atoms): 1,038 s on 16 vCPUs (Intel Xeon).", "rev-vdW-DF2 relaxation of a slab in our DFT code (64 atoms): 78 s on 16 vCPUs (Intel Xeon).", "rev-vdW-DF2 single point on a slab in our DFT code, with a search for lower electronic states, 3 runs (64 to 75 atoms): 122 to 372 s each on 16 vCPUs (AMD EPYC, Intel Xeon).", "r²SCAN+rVV10 single point on a slab in our DFT code, with a search for lower electronic states, 2 runs (64 to 75 atoms): 151 to 280 s each on 16 vCPUs (AMD EPYC, Intel Xeon).", "optB88-vdW single point on a slab in our DFT code, with a search for lower electronic states, 2 runs (64 to 75 atoms): 45 to 62 s each on 16 vCPUs (AMD EPYC).", "RPBE single point on a slab in our DFT code, with a search for lower electronic states, 2 runs (64 to 75 atoms): 29 to 192 s each on 16 vCPUs (AMD EPYC).", "searches for saddles and their ends with a learned potential, and not DFT (75 atoms): 18 s on one shared H100.", "rev-vdW-DF2 force constants of an adsorbate by finite differences in our DFT code, 2 runs (75 atoms): 3,065 to 5,132 s each on 16 vCPUs (Intel Xeon)."]}